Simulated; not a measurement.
{"formula": "TiH2Br3", "space_group": "P6_3/mmc", "property": "Bader charges", "method": {"name": "r²SCAN+U+rVV10 (U = 1.4 eV on Ti), with Bader's analysis of the density", "program": "our DFT code", "known_error": "In our tests on over 100 crystals, our DFT code's and VASP's mean charges of an element differed by 0.01 e in the median, and by about 0.3 e at most, in perchlorates, where our DFT code's match a calculation with all the electrons."}, "notes": ["A Bader charge is not an oxidation state: in a salt it's usually smaller, and in an alloy it also counts how the atoms share the space.", "Our own script averages the atoms' charges, and gives any maximum of the density on a bond between two like atoms of a non-metal or metalloid to those atoms.", "The remaining notes are on the crystal's structure and ground state.", "In our tests on five chlorides and bromides, the gap in r²SCAN with a U was up to 1.5 eV too narrow.", "r²SCAN+U+rVV10 can choose the wrong magnetic order, or give one to a crystal that really has none.", "A U can give moments to a compound with one d electron that really has none, as it does the metal SrVO₃, and VO₂, whose ions really pair."], "caution": "The crystal's structure or ground state is in some doubt; see the notes after the results.", "structure": {"cell": {"a": 7.391, "c": 6.165}, "sites": [["Ti", "2a", 0, 0, 0], ["H", "4f", "1/3", "2/3", 0.1896], ["Br", "6h", 0.8381, 0.6762, 0.25]], "relaxed_in": "r²SCAN+U+rVV10 (U = 1.4 eV on Ti)", "starting_structure": "a calculated one from the Alexandria database"}, "values": {"mean_charges_e": {"Ti": 1.78, "H": 0.0, "Br": -0.59}, "mean_basin_volumes_Å3": {"Ti": 9.9, "H": 10.6, "Br": 37.6}}, "ground_state": {"method": "r²SCAN+U+rVV10", "program": "our DFT code", "energy_above_hull_meV_per_atom": 26, "magnetic_order": "antiferromagnetic", "kind_of_order_is_decided_in_this_method": false}, "notes_on_the_results": {"notes": ["The remaining notes are on the crystal's structure and ground state.", "The magnetic order is undecided, since the states that were compared may fill their orbitals differently."]}, "run_times": {"this_property": ["Our DFT code, r²SCAN+U+rVV10 single point with Bader charges (24 atoms, 90 k-points, spin-polarised): 19 s on 16 vCPUs (AMD EPYC)."]}}